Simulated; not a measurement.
{"formula": "Fr2EuAgF6", "space_group": "Fm-3m", "property": "altermagnetism and spin splitting", "method": {"name": "r²SCAN", "program": "dft", "known_error": "Its classing of a given order agreed with a second analysis for all 137 antiferromagnets in our tests, so it is as sure as the calculated order and structure."}, "notes": ["These values belong to the calculated collinear order, which may well not be the real one, and another order would have others.", "The values leave out spin–orbit coupling.", "The remaining notes are on the crystal's structure and ground state.", "Nearly all the compounds of Fr from which the hull is built are copies of like elements' compounds, so a missing competing phase is likelier than usual.", "r²SCAN puts Eu's filled 4f levels too high, which narrows the gap of a compound of divalent Eu or closes it, and its volume can be 5% too small. It also binds trivalent Eu too weakly, by about 0.6 eV for each Eu atom beyond its usual error, in our test against measurement.", "Beside the open 4f shell of trivalent Ce, Eu or Yb, the gap in r²SCAN usually opens at the 4f levels, and was 4 to 8 times too narrow in our tests on five oxides.", "r²SCAN can choose the wrong magnetic order, or give one to a crystal that really has none."], "caution": "The crystal's structure or ground state is in some doubt; see the notes after the results.", "structure": {"cell": {"a": 9.35}, "sites": [["Fr", "8c", 0.25, 0.25, 0.25], ["Ag", "4a", 0, 0, 0], ["Eu", "4b", 0.5, 0.5, 0.5], ["F", "24e", 0.2608, 0, 0]], "relaxed_in": "r²SCAN", "starting_structure": "a guess, made by putting other elements into another crystal's structure, with its cell estimated from like compounds, by learned potentials and a fit to DFT's volumes"}, "values": {"is_altermagnet": false, "largest_spin_moment_within_a_sphere_μB": 5.94}, "ground_state": {"method": "r²SCAN", "program": "dft", "energy_above_hull_meV_per_atom": 0, "magnetic_order": "antiferromagnetic", "kind_of_order_is_decided_in_this_method": false}, "notes_on_the_results": {"notes": ["In the calculated order, spins are opposed in 2/3 of the Eu–Eu pairs at 6.61 Å and in none at 9.35 Å. The real crystal's pattern can be another.", "It isn't an altermagnet, since a translation takes one spin's atoms to the other's, which makes the two spins' bands the same at every k-point. None of the orders that were searched is one.", "The remaining notes are on the crystal's structure and ground state.", "Its Eu has a moment of about 6 μB, which marks it as trivalent, or nearly so. The real trivalent ion has no moment in its ground state, since its orbital moment, which is left out here, cancels its spin. r²SCAN also puts its one empty majority-spin 4f level at or just above the Fermi level, which closes any real gap or makes it far too narrow.", "The magnetic order is undecided, since the lowest states are too close to rank with confidence.", "A distortion to a lower symmetry strains the crystal by up to 0.4% and shifts atoms by up to 0.03 Å, which is averaged out in the structure that is given."]}}